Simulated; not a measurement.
{"formula": "BaSO4", "space_group": "Pnma", "property": "the electronic and static permittivities, Born charges and optical vibrations at Γ", "method": {"name": "the dielectric response, starting from the crystal as relaxed in r²SCAN+rVV10", "program": "our DFT code", "run_in": "r²SCAN+rVV10", "as_run": ["Our DFT code calculated the response to a field by perturbation theory in r²SCAN, and the vibrations at Γ from displacements in r²SCAN+rVV10, for the relaxed crystal."], "by_quantity": ["birefringence: r²SCAN, of the electrons alone, at long wavelengths; in size", "electronic permittivity: r²SCAN", "refractive index: r²SCAN, of the electrons alone, at long wavelengths"], "in_general": "Perturbation theory gives the electronic permittivity and, except in most magnets, the Born charges. Where it can't take the ground state's functional, another stands in. Harmonic vibrations give the ions' part. Against measurements, r²SCAN's electronic permittivity was typically 5% off (HSE06's 2%), at worst 31% high or 66% low, and the top frequency 3%. Across 120 crystals, r²SCAN's static permittivity was typically 4% off below 20, and 21% above. Our DFT code gives the electrons' response and force constants. A repeat uses VASP. Our own scripts take slopes where runs give only forces or Berry phases, impose symmetry and sum rules, find the modes, and apply Gonze and Lee's formulas."}, "notes": ["Our DFT code calculated the response to a field by perturbation theory in r²SCAN, and the vibrations at Γ from displacements in r²SCAN+rVV10, for the relaxed crystal."], "values": {"electronic_permittivity": "2.76 (in r²SCAN)", "static_permittivity": 9.9, "refractive_index": "1.663 (in r²SCAN)", "birefringence": "0.016 (in r²SCAN)", "lowest_optical_vibration_at_Γ_in_cm⁻¹": 54, "highest_vibration_at_Γ_without_the_longitudinal_shift_in_cm⁻¹": 1224, "highest_vibration_at_Γ_with_the_longitudinal_shift_in_cm⁻¹": 1237}, "structure": {"cell": {"a": 8.855, "b": 5.405, "c": 7.125}, "sites": [["Ba", "4c", 0.1837, 0.25, 0.1587], ["S", "4c", 0.0647, 0.25, 0.6909], ["O", "4c", 0.1884, 0.25, 0.5512], ["O", "4c", 0.4146, 0.25, 0.8967], ["O", "8d", 0.0811, 0.0273, 0.8128]], "relaxed_in": "r²SCAN+rVV10", "starting_structure": "a measured one from the Crystallography Open Database"}, "notes_on_the_results": {"notes": ["Electronic permittivity ε∞, with the ions held: 2.80 along a, 2.75 along b and 2.75 along c, with a mean of 2.76. Well below the gap and above the vibrations, the mean gives a refractive index of 1.663, and the birefringence is 0.016.", "Born charges in e, as means over directions: Ba +2.79, S +3.50, O1 −1.55 (principal values −2.29, −1.23 and −1.12), O2 −1.50 (principal values −2.45, −1.06 and −0.99), O3 −1.62 (principal values −2.30, −1.32 and −1.25).", "Static permittivity, with the ions free and the cell held: 8.17 along a, 13.5 along b and 8.14 along c, with a mean of 9.92. Of the 7.16 that the ions add to the mean, 2.90 comes from the vibration at 73 cm⁻¹ (kinetic energy 65% O, 25% Ba and 10% S), 0.79 from that at 110 cm⁻¹ (50% Ba and 42% O) and 0.73 from that at 86 cm⁻¹ (61% O and 35% Ba). The polar vibrations' mean frequency, weighted by what each adds and taken over inverse squares, is 95 cm⁻¹.", "Optical vibrations at Γ, without the longitudinal shift, run from 54 to 1224 cm⁻¹, and number 69. The lowest one's kinetic energy is 53% Ba and 39% O, and the highest one's 55% O and 45% S. With the field that a long polar wave brings, the highest frequency in any direction is 1237 cm⁻¹."]}, "run_times": {"this_calculation": ["Our DFT code, r²SCAN+rVV10 finite-difference Γ-point phonons with their ground state (24 atoms, 36 k-points): 7.9 min on 16 vCPUs (AMD EPYC).", "Our DFT code, r²SCAN DFPT permittivity and Born charges with their ground state (24 atoms, 36 k-points): 77 s on 16 vCPUs (AMD EPYC).", "Together these used 2.4 vCPU-hours."]}}